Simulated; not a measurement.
{"formula": "HgPSeS2", "space_group": "P-1", "property": "effective masses", "method": {"name": "r²SCAN+rVV10 without spin–orbit coupling or phonons, as the bare bands' conductivity masses, averaged over each edge's carriers at 300 K", "program": "The DFT code and BoltzTraP2 26.3.1", "known_error": "In our tests against HSE06 with spin–orbit coupling, r²SCAN's mean masses were 8% off for the electrons of 12 semiconductors and 13% off for the holes of nine, which were mostly too light."}, "notes": ["A carrier's mass is the harmonic mean over directions.", "The distance to the next band is the least at one k-point, among the states within 0.1 eV of the edge.", "Coordinates of k are in the reciprocal axes of the conventional cell.", "The remaining notes are on the crystal's structure and ground state.", "The gap in r²SCAN+rVV10 is typically 20 to 30% too narrow, by our tests."], "structure": {"cell": {"a": 6.272, "b": 6.627, "c": 7.12, "alpha": 68.79, "beta": 76.04, "gamma": 62.35}, "sites": [["Hg", "2i", 0.1397, 0.2194, -0.0121], ["P", "2i", 0.4989, 0.5509, 0.8287], ["Se", "2i", 0.1721, 0.8902, 0.7452], ["S", "2i", 0.2067, 0.4015, 0.3068], ["S", "2i", 0.4852, 0.2778, 0.7671]], "relaxed_in": "r²SCAN+rVV10", "starting_structure": "a calculated one, made by putting other elements into a structure from the Materials Project or the Crystallography Open Database and relaxing it with the learned potential PET-OMat"}, "values": {"electron_mass_mₑ": 0.48, "electron_masses_by_direction_mₑ": {"at 22° from a": 0.3, "at 19° from the normal to the ac plane": 0.47, "at 16° from c": 1.2}, "electron_density_of_states_mass_mₑ": 0.56, "effective_density_of_conduction_states_at_300_K_per_cm3": 1e+19, "conduction_bottom_at": "Γ", "distance_to_the_next_conduction_band_eV": 0.95, "hole_mass_mₑ": 0.98, "hole_masses_by_direction_mₑ": {"at 18° from a": 0.56, "at 22° from [1−1−1]": 1.2, "at 14° from the normal to the ac plane": 2.2}, "hole_density_of_states_mass_mₑ": 1.1, "effective_density_of_valence_states_at_300_K_per_cm3": 3e+19, "valence_top_at": "zone-boundary point k = (0, 0, 0.5)", "distance_to_the_next_valence_band_eV": 0.29}, "ground_state": {"method": "r²SCAN+rVV10", "program": "dft", "energy_above_hull_meV_per_atom": 0, "magnetic_order": "none"}, "run_times": {"this_property": ["r²SCAN+rVV10 single point with band energies, 5 runs (10 atoms, 48 k-points): from 5 s (bands at 260 k-points) to 8 s (bands at 297 k-points) on 16 vCPUs, summing to 35 s.", "BoltzTraP2, band interpolation and Boltzmann transport (10 atoms, 4 bands, 623 irreducible k-points): 6 s on 4 vCPUs (AMD EPYC).", "Together these used 9.7 vCPU-minutes."]}}